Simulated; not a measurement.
{"formula": "Ta3Rh4Pd", "space_group": "Pmma", "property": "Bader charges", "method": {"name": "r²SCAN, with Bader's analysis of the density", "program": "our DFT code", "known_error": "In our tests on over 100 crystals, our DFT code's and VASP's mean charges of an element differed by 0.01 e in the median, and by about 0.3 e at most, in perchlorates, where our DFT code's match a calculation with all the electrons."}, "notes": ["Sites are numbered by element in the order of the structure's list, and are given only where an element's atoms differ by 0.05 e or more.", "A Bader charge is not an oxidation state: in a salt it's usually smaller, and in an alloy it also counts how the atoms share the space.", "Our own script averages the atoms' charges, and gives any maximum of the density on a bond between two like atoms of a non-metal or metalloid to those atoms.", "Electrons between the atoms, as in an electride, count as an atom's unless the density has a maximum there.", "The values leave out spin–orbit coupling."], "values": {"mean_charges_e": {"Ta": 1.24, "Rh": -0.81, "Pd": -0.48}, "charges_of_unlike_sites_e": {"Ta1": 1.32, "Ta2": 1.13, "Ta3": 1.27}, "mean_basin_volumes_Å3": {"Ta": 13.4, "Rh": 16.5, "Pd": 15.3}}, "structure": {"cell": {"a": 8.96, "b": 5.665, "c": 4.789}, "sites": [["Ta", "2a", 0, 0, 0], ["Ta", "2e", 0.25, 0, 0.3813], ["Ta", "2f", 0.25, 0.5, 0.3356], ["Rh", "4h", 0, 0.2503, 0.5], ["Rh", "4k", 0.25, 0.2557, 0.8534], ["Pd", "2b", 0, 0.5, 0]], "relaxed_in": "r²SCAN", "starting_structure": "a calculated one from the Alexandria database"}, "ground_state": {"method": "r²SCAN", "program": "our DFT code", "energy_above_hull_meV_per_atom": 77, "magnetic_order": "none"}, "run_times": {"this_property": ["Our DFT code, r²SCAN single point with Bader charges (16 atoms, 392 k-points): 56 s on 16 vCPUs (Intel Xeon)."]}}